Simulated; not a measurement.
{"formula": "MgTiO3", "space_group": "R-3", "property": "the elastic constants, and the bulk, shear and Young's moduli", "method": {"name": "small strains, starting from the crystal as relaxed in RPBE", "program": "our DFT code", "run_in": "RPBE", "as_run": ["Our DFT code strained the relaxed crystal, in RPBE."], "in_general": "The cell is strained slightly along each independent direction, its atoms are relaxed, and the elastic constants are read from the stresses, in the ground state's own method and magnetic order. The moduli are Hill's means for a dense polycrystal at 0 K. They say how a perfect crystal gives at first, and nothing of when it yields or breaks. Our DFT code, VASP or ABINIT gives the forces and stresses, and our own scripts fit the constants to them. Outside our DFT code they also relax the atoms, and they correct VASP's stress for its cutoff."}, "notes": ["Our DFT code strained the relaxed crystal, in RPBE."], "structure": {"cell": {"a": 5.139, "c": 14.202}, "sites": [["Mg", "6c", 0, 0, 0.1452], ["Ti", "6c", 0, 0, 0.357], ["O", "18f", 0.0153, 0.3716, 0.9203]], "relaxed_in": "RPBE", "starting_structure": "a measured one from the Crystallography Open Database"}, "values": {"bulk_modulus_in_GPa": 147, "shear_modulus_in_GPa": 78, "Young's_modulus_in_GPa": 199}, "notes_on_the_results": {"notes": ["Elastic constants in GPa (atoms relaxed under strains of about 1%, x along a and y in the plane of a and b): C₁₁ = 293, C₁₂ = 120, C₁₃ = 69.3, C₃₃ = 240, C₄₄ = 65.7, C₁₄ = 16.1, C₁₅ = 4.3.", "A polycrystal, by Hill's mean: bulk modulus 147 GPa, shear modulus 78.3 GPa, Young's modulus 199 GPa, Poisson's ratio 0.27."]}, "run_times": {"this_calculation": ["Our DFT code, RPBE relaxation in a fixed cell for the elastic constants, 4 runs (10 atoms, 196 k-points): from 7 s (5 steps) to 13 s (6 steps) on 16 vCPUs (AMD EPYC), summing to 40 s."]}}